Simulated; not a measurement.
{"formula": "Na3LiRuO5", "space_group": "P-1", "property": "band gap", "method": {"name": "HSE06, without phonons or spin–orbit coupling", "program": "dft", "known_error": "In our one test on a magnet of a 4d or 5d metal HSE06's gap was about 2 eV wider than the measured one, and in 44 magnetic insulators of 3d metals it missed by 0.7 eV on average."}, "notes": ["Whether the gap is direct is judged in the zone of the magnetic cell, which is twice as large as the crystal's primitive cell and folds its bands.", "The remaining notes are on the crystal's structure and ground state.", "r²SCAN can choose the wrong magnetic order, or give one to a crystal that really has none."], "caution": "Some of these results are doubtful; see the notes after them.", "structure": {"cell": {"a": 5.607, "b": 6.003, "c": 7.286, "alpha": 76.65, "beta": 72.33, "gamma": 72.9}, "sites": [["Na", "2i", 0.017, 0.2462, 0.497], ["Na", "2i", 0.1768, 0.0537, 0.1083], ["Na", "2i", 0.1994, 0.5497, 0.1049], ["Li", "2i", 0.3918, 0.8601, 0.6628], ["Ru", "2i", 0.3999, 0.341, 0.7026], ["O", "2i", 0.1506, 0.1561, 0.7809], ["O", "2i", 0.151, 0.6186, 0.771], ["O", "2i", 0.3461, 0.9194, 0.395], ["O", "2i", 0.3467, 0.4454, 0.4239], ["O", "2i", 0.4837, 0.2687, 0.9364]], "relaxed_in": "r²SCAN", "starting_structure": "a guess, made by putting other elements into another crystal's structure, and relaxing or resizing it with learned potentials"}, "values": {"band_gap_eV": 1.55, "gap_type": "direct", "least_direct_gap_eV": 1.55}, "ground_state": {"method": "r²SCAN", "program": "dft", "energy_above_hull_meV_per_atom": 0, "band_gap_eV": 0.27, "magnetic_order": "antiferromagnetic"}, "notes_on_the_results": {"notes": ["HSE06 can hold up moments and open a false gap in a compound of a 4d or 5d metal that is really a metal, as many ruthenates and molybdates are.", "The remaining notes are on the crystal's structure and ground state.", "The ground state leaves out spin–orbit coupling, which is strong on Ru, and can change or remove the moments, and with them the order and any gap."]}, "run_times": {"this_property": ["HSE06 single point with band energies (40 atoms, 18 k-points, bands at 8 k-points, spin-polarised): 2.3 min on 16 vCPUs (AMD EPYC)."]}}